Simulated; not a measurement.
{"formula": "Nb4Ir5Sb5", "space_group": "I-4", "property": "spin–orbit splittings at the band edges", "method": {"name": "r²SCAN with spin–orbit coupling", "program": "dft", "known_error": "In our tests on 11 semiconductors with no atom heavier than tellurium, r²SCAN's split-off energies were typically 5% under the measured ones (in Carrier and Wei, arXiv:cond-mat/0403409), while its gaps are usually too narrow, and its spin splittings have had only one test against measurement (Sakano et al., arXiv:1205.3005)."}, "notes": ["The bands, and so the gap, were made self-consistent with spin–orbit coupling, with no atom moved.", "Coordinates of k are in the reciprocal axes of the conventional cell."], "caution": "The crystal's structure or ground state is in some doubt; see the notes after the results.", "values": {"r²SCAN_gap_without_the_coupling_eV": 0.86, "r²SCAN_gap_with_the_coupling_eV": 0.85, "valence_top_at": "near k = (0.46, 0, 0.51)", "conduction_bottom_at": "near k = (0.5, 0.46, 0)", "valence_spin_splitting_meV": 9, "valence_spin_splitting_coefficient_α_eV_Å": 0.18, "conduction_spin_splitting_meV": 8, "conduction_spin_splitting_coefficient_α_eV_Å": 0.15}, "structure": {"cell": {"a": 9.739, "c": 6.22}, "sites": [["Nb", "8g", 0.0974, 0.1986, 0.2541], ["Ir", "2a", 0, 0, 0], ["Ir", "8g", 0.1084, 0.7144, 0.4763], ["Sb", "2c", 0, 0.5, 0.25], ["Sb", "8g", 0.0892, 0.2182, 0.7573]], "relaxed_in": "r²SCAN", "starting_structure": "a calculated one from the Open Quantum Materials Database"}, "ground_state": {"method": "r²SCAN", "program": "dft", "energy_above_hull_meV_per_atom": 0, "magnetic_order": "none"}, "notes_on_the_results": {"notes": ["Without the coupling, neither edge is a threefold level that lies clear of the other bands, so no split-off energy is given.", "Spins at the valence edge: the band's two branches lie 9.2 meV apart. The edge lies 0.030 Å⁻¹ from the zone-boundary point k = (0.5, 0, 0.5), where time reversal makes them meet, and 1.8 meV higher than the band there. Near that point they part by 2αk, with a linear coefficient α of 0.18 eV Å roughly along [1 −1 −2], 0.12 roughly along [3 1 3], and 0.05 at right angles to both. The spins mix Rashba's pattern with Dresselhaus's. Their component along any one axis makes up at most 74% of their squared length, with each direction of k weighted by its splitting squared. The points that are equivalent to it, or nearly, have other axes, and over them all the share is 47%. Rashba's pattern makes up 73% of the spins' squared length, with the same weights.", "Spins at the conduction edge: the band's two branches lie 7.7 meV apart. The edge lies 0.027 Å⁻¹ from the zone-boundary point k = (0.5, 0.5, 0), where time reversal makes them meet, and 1.4 meV lower than the band there. Near that point they part by 2αk, with a linear coefficient α of 0.15 eV Å roughly along [0 1 0], 0.06 roughly along [1 0 0], and next to nothing at right angles to both. The spins mix Rashba's pattern with a radial one. Their component along any one axis makes up at most 84% of their squared length, with each direction of k weighted by its splitting squared. The points that are equivalent to it, or nearly, have other axes, and over them all the share is 50%. Rashba's pattern makes up 77% of the spins' squared length, with the same weights.", "The remaining notes are on the crystal's structure and ground state.", "Without spin–orbit coupling, a narrow gap in r²SCAN of a compound of Sb, Te, Hg or Tl can be too wide as well as too narrow."]}, "run_times": {"this_property": ["r²SCAN+SOC single point with band energies (14 atoms, 48 k-points, with a search for the band edges over many further k-points): 78 s on 16 vCPUs (AMD EPYC)."]}}